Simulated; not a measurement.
{"formula": "CsK2Mn3(P2O7)2Cl", "space_group": "P2/c", "property": "electric field gradients and quadrupole couplings", "method": {"name": "r²SCAN+U (U = 1.7 eV on Mn)", "program": "dft", "known_error": "In our tests on 74 crystals, none a known magnet or with a U, 83 quadrupole couplings lay typically 10% from the measured ones, but small ones can be far off, and in four salts with nearly degenerate d orbitals Fe's Mössbauer splittings were mostly 1.6 to 3 times too large."}, "notes": ["The gradients are for atoms at rest. Vzz is the tensor's principal value of largest size. A coupling is the size of eQVzz/h, for the isotope's tabulated quadrupole moment Q (Stone, IAEA, INDC(NDS)-0833, 2021). A site's number counts its element's sites in the structure's order.", "The gradients are those of the magnetic state, whose order, uneven filling of the orbitals or slight distortion can give a site a gradient or an asymmetry that the structure's symmetry forbids. Where it makes a site's atoms differ, the largest is given. An NQR line leaves out the hyperfine field of that order, which would split it.", "The remaining notes are on the crystal's structure and ground state.", "In our tests on oxides of divalent Mn or Ni, the gap in r²SCAN with a U was mostly too narrow, by up to 1.8 eV.", "r²SCAN+U can choose the wrong magnetic order, or give one to a crystal that really has none."], "values": {"sites": {"Cs": {"Vzz_1e21_V_per_m2": 8.86, "asymmetry": 0.41, "isotope": "133Cs", "quadrupole_coupling_size_MHz": 0.735, "highest_NQR_line_MHz": 0.155}, "K": {"Vzz_1e21_V_per_m2": -1.71, "asymmetry": 0.74, "isotope": "39K", "quadrupole_coupling_size_MHz": 2.49, "highest_NQR_line_MHz": 1.35}, "Mn1": {"Vzz_1e21_V_per_m2": 5.76, "asymmetry": 0.27, "isotope": "55Mn", "quadrupole_coupling_size_MHz": 46.0, "highest_NQR_line_MHz": 13.6}, "Mn2": {"Vzz_1e21_V_per_m2": 5.13, "asymmetry": 0.56, "isotope": "55Mn", "quadrupole_coupling_size_MHz": 40.9, "highest_NQR_line_MHz": 11.6}, "P1": {"Vzz_1e21_V_per_m2": 5.71, "asymmetry": 0.54}, "P2": {"Vzz_1e21_V_per_m2": 6.46, "asymmetry": 0.24}, "O1": {"Vzz_1e21_V_per_m2": 8.65, "asymmetry": 0.39, "isotope": "17O", "quadrupole_coupling_size_MHz": 5.35, "highest_NQR_line_MHz": 1.56}, "O2": {"Vzz_1e21_V_per_m2": 11.9, "asymmetry": 0.52, "isotope": "17O", "quadrupole_coupling_size_MHz": 7.36, "highest_NQR_line_MHz": 2.11}, "O3": {"Vzz_1e21_V_per_m2": 8.75, "asymmetry": 0.13, "isotope": "17O", "quadrupole_coupling_size_MHz": 5.42, "highest_NQR_line_MHz": 1.62}, "O4": {"Vzz_1e21_V_per_m2": 9.04, "asymmetry": 0.1, "isotope": "17O", "quadrupole_coupling_size_MHz": 5.6, "highest_NQR_line_MHz": 1.68}, "O5": {"Vzz_1e21_V_per_m2": 8.8, "asymmetry": 0.25, "isotope": "17O", "quadrupole_coupling_size_MHz": 5.45, "highest_NQR_line_MHz": 1.61}, "O6": {"Vzz_1e21_V_per_m2": 8.7, "asymmetry": 0.29, "isotope": "17O", "quadrupole_coupling_size_MHz": 5.38, "highest_NQR_line_MHz": 1.59}, "O7": {"Vzz_1e21_V_per_m2": 8.9, "asymmetry": 0.2, "isotope": "17O", "quadrupole_coupling_size_MHz": 5.51, "highest_NQR_line_MHz": 1.64}, "Cl": {"Vzz_1e21_V_per_m2": 6.79, "asymmetry": 0.21, "Vzz_axis": "along b (towards a neighbouring Mn)", "isotope": "35Cl", "quadrupole_coupling_size_MHz": 13.4, "highest_NQR_line_MHz": 6.75}}}, "structure": {"cell": {"a": 7.619, "b": 5.386, "c": 18.998, "beta": 100.96}, "sites": [["Cs", "2e", 0, 0.2037, 0.25], ["K", "4g", 0.4152, 0.223, 0.0849], ["Mn", "2f", 0.5, 0.7171, 0.25], ["Mn", "4g", 0.1085, 0.2127, 0.4603], ["P", "4g", 0.0947, 0.3104, 0.6267], ["P", "4g", 0.2905, 0.2822, 0.9014], ["O", "4g", 0.0907, 0.118, 0.5661], ["O", "4g", 0.0958, 0.2806, 0.8474], ["O", "4g", 0.0984, 0.426, 0.0979], ["O", "4g", 0.2291, 0.2568, 0.6932], ["O", "4g", 0.29, 0.4977, 0.4515], ["O", "4g", 0.3003, 0.0368, 0.9419], ["O", "4g", 0.427, 0.3017, 0.854], ["Cl", "2f", 0.5, 0.2193, 0.25]], "relaxed_in": "r²SCAN+U (U = 1.7 eV on Mn)", "starting_structure": "a measured one from the Crystallography Open Database"}, "ground_state": {"method": "r²SCAN+U", "program": "dft", "energy_above_hull_meV_per_atom": 0, "magnetic_order": "antiferromagnetic"}, "notes_on_the_results": {"notes": ["By Löwdin's projections, Cl's p orbital along the axis of Vzz holds 1.85 electrons, and the two across it 1.92 each on average. These counts move charge from anions to cations, so they compare only between sites with like neighbours, and to about 0.03 electron. In our tests an imbalance of under 0.2 electron followed the gradient poorly."]}, "run_times": {"this_property": ["r²SCAN+U single point with electric field gradients (100 atoms, 30 k-points, spin-polarised): 4.0 min on 16 vCPUs (AMD EPYC).", "r²SCAN+U single point (100 atoms, 30 k-points, spin-polarised): 5.1 min on 16 vCPUs (AMD EPYC).", "Together these used 2.4 vCPU-hours."]}}